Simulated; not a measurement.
{"series": "Ions by the loss of Br from ZrBrₙ, in the gas", "what_changes": "the number of Br ligands, n", "about": "These values are gathered from the members' own records, and the series may have further members that aren't given here. A pair of members is compared in the methods that have both. The methods disagree on it if two put it in opposite orders, each by more than any stated margin, and it's otherwise too close to tell if one is within that margin. Signs are counted likewise. A percentage is null where the mean size is within the margin. Agreement between methods doesn't show that they're right.", "quantities": [{"quantity": "the threshold at 0 K of dissociative attachment, with the electron on what is lost, in eV", "methods_and_checks": ["A threshold is the least energy that an electron has to bring for the parts at rest, with no barrier or resonance calculated, and a negative one means that the step gives out energy. Single points in PySCF, in a triple-zeta basis with diffuse functions (quadruple zeta for CCSD(T)), on ωB97X-D3(BJ) structures, with a shared spin–orbit shift and, unless the value is vertical, zero-point energy. A member may never have been made. Each ion has the lowest form that any start reached. Other isomers weren't searched for, and may lie lower. Thresholds of attachment aren't checked against measurements."], "members": [{"member": "e⁻ + ZrBr → Zr + Br⁻", "note": "The doublet of ZrBr lies too close to its quartet to be sure of its spin. One determinant may give only part of the spin–orbit lowering of the free Zr, so thresholds that produce it may be too high.", "ωB97M-V": 0.67, "PBE0-D3(BJ)": 1.12, "r²SCAN-D4": 1.14, "B2GP-PLYP-D3(BJ)": 0.79, "CCSD(T)": 0.56}, {"member": "e⁻ + ZrBr2 → ZrBr + Br⁻", "note": "The doublet of ZrBr lies too close to its quartet to be sure of its spin.", "ωB97M-V": 1.38, "PBE0-D3(BJ)": 1.35, "r²SCAN-D4": 1.32, "B2GP-PLYP-D3(BJ)": 1.57, "CCSD(T)": 1.52}, {"member": "e⁻ + ZrBr3 → ZrBr2 + Br⁻", "ωB97M-V": 1.25, "PBE0-D3(BJ)": 1.28, "r²SCAN-D4": 1.29, "B2GP-PLYP-D3(BJ)": 1.41, "CCSD(T)": 1.31}, {"member": "e⁻ + ZrBr4 → ZrBr3 + Br⁻", "ωB97M-V": 0.83, "PBE0-D3(BJ)": 0.93, "r²SCAN-D4": 0.95, "B2GP-PLYP-D3(BJ)": 1.09, "CCSD(T)": 0.93}], "agreement": {"margin": 0.05, "all methods": {"on_each_member's_sign": {"agree": 4, "disagree": 0}, "on_each_pair's_order": {"agree": 4, "disagree": 1, "too_close_to_tell": 1}}, "PBE0-D3(BJ) against ωB97M-V": {"on_each_member's_sign": {"agree": 4, "disagree": 0}, "on_each_pair's_order": {"agree": 5, "disagree": 1}, "mean_difference": 0.138, "mean_absolute_difference_as_percent_of_the_mean_size": 14.8, "mean_absolute_difference_in_changes_between_members_as_percent_of_their_mean_size": 59.2}, "r²SCAN-D4 against ωB97M-V": {"on_each_member's_sign": {"agree": 4, "disagree": 0}, "on_each_pair's_order": {"agree": 4, "disagree": 1, "too_close_to_tell": 1}, "mean_difference": 0.143, "mean_absolute_difference_as_percent_of_the_mean_size": 16.7, "mean_absolute_difference_in_changes_between_members_as_percent_of_their_mean_size": 65.5}, "B2GP-PLYP-D3(BJ) against ωB97M-V": {"on_each_member's_sign": {"agree": 4, "disagree": 0}, "on_each_pair's_order": {"agree": 6, "disagree": 0}, "mean_difference": 0.183, "mean_absolute_difference_as_percent_of_the_mean_size": 17.7, "mean_absolute_difference_in_changes_between_members_as_percent_of_their_mean_size": 17.6}, "CCSD(T) against ωB97M-V": {"on_each_member's_sign": {"agree": 4, "disagree": 0}, "on_each_pair's_order": {"agree": 6, "disagree": 0}, "mean_difference": 0.0475, "mean_absolute_difference_as_percent_of_the_mean_size": 9.9, "mean_absolute_difference_in_changes_between_members_as_percent_of_their_mean_size": 31.0}}}, {"quantity": "the threshold at 0 K of dissociative ionisation, in eV", "methods_and_checks": ["A threshold is the least energy that an electron has to bring for the parts at rest, with no barrier or resonance calculated, and a negative one means that the step gives out energy. Single points in PySCF, in a triple-zeta basis with diffuse functions (quadruple zeta for CCSD(T)), on ωB97X-D3(BJ) structures, with a shared spin–orbit shift and, unless the value is vertical, zero-point energy. A member may never have been made. Each ion has the lowest form that any start reached. Other isomers weren't searched for, and may lie lower. The check that follows covers only the members that are marked as within it. On 16 measured thresholds of dissociative ionisation (of halomethanes, three hydrides and three carbonyls), ωB97M-V is off by a mean of 0.25 eV (2.1%), which passes the limit of 3% that was set beforehand, as do its trends."], "members": [{"member": "e⁻ + ZrBr → Zr⁺ + Br + 2 e⁻", "note": "The spin–orbit shift, which is only rough for a transition metal's ions, is 0.15 eV for this value. The doublet of ZrBr lies too close to its quartet to be sure of its spin. Its own record has more doubts.", "ωB97M-V": 10.46, "PBE0-D3(BJ)": 10.7, "r²SCAN-D4": 10.82, "B2GP-PLYP-D3(BJ)": 10.54, "CCSD(T)": 10.45}, {"member": "e⁻ + ZrBr2 → ZrBr⁺ + Br + 2 e⁻", "ωB97M-V": 11.11, "PBE0-D3(BJ)": 11.19, "r²SCAN-D4": 11.26, "B2GP-PLYP-D3(BJ)": 11.23, "CCSD(T)": 11.23}, {"member": "e⁻ + ZrBr3 → ZrBr2⁺ + Br + 2 e⁻", "ωB97M-V": 11.63, "PBE0-D3(BJ)": 11.66, "r²SCAN-D4": 11.72, "B2GP-PLYP-D3(BJ)": 11.75, "CCSD(T)": 11.75}, {"member": "e⁻ + ZrBr4 → ZrBr3⁺ + Br + 2 e⁻", "ωB97M-V": 11.81, "PBE0-D3(BJ)": 11.82, "r²SCAN-D4": 11.87, "B2GP-PLYP-D3(BJ)": 11.92, "CCSD(T)": 11.89}], "agreement": {"margin": 0.05, "all methods": {"on_each_member's_sign": {"agree": 4, "disagree": 0}, "on_each_pair's_order": {"agree": 6, "disagree": 0}}, "PBE0-D3(BJ) against ωB97M-V": {"on_each_member's_sign": {"agree": 4, "disagree": 0}, "on_each_pair's_order": {"agree": 6, "disagree": 0}, "mean_difference": 0.09, "mean_absolute_difference_as_percent_of_the_mean_size": 0.8, "mean_absolute_difference_in_changes_between_members_as_percent_of_their_mean_size": 16.2}, "r²SCAN-D4 against ωB97M-V": {"on_each_member's_sign": {"agree": 4, "disagree": 0}, "on_each_pair's_order": {"agree": 6, "disagree": 0}, "mean_difference": 0.165, "mean_absolute_difference_as_percent_of_the_mean_size": 1.5, "mean_absolute_difference_in_changes_between_members_as_percent_of_their_mean_size": 21.0}, "B2GP-PLYP-D3(BJ) against ωB97M-V": {"on_each_member's_sign": {"agree": 4, "disagree": 0}, "on_each_pair's_order": {"agree": 6, "disagree": 0}, "mean_difference": 0.107, "mean_absolute_difference_as_percent_of_the_mean_size": 1.0, "mean_absolute_difference_in_changes_between_members_as_percent_of_their_mean_size": 2.8}, "CCSD(T) against ωB97M-V": {"on_each_member's_sign": {"agree": 4, "disagree": 0}, "on_each_pair's_order": {"agree": 6, "disagree": 0}, "mean_difference": 0.0775, "mean_absolute_difference_as_percent_of_the_mean_size": 0.7, "mean_absolute_difference_in_changes_between_members_as_percent_of_their_mean_size": 9.4}}}, {"quantity": "the threshold at 0 K of dissociative attachment, with the electron on what remains, in eV", "methods_and_checks": ["A threshold is the least energy that an electron has to bring for the parts at rest, with no barrier or resonance calculated, and a negative one means that the step gives out energy. Single points in PySCF, in a triple-zeta basis with diffuse functions (quadruple zeta for CCSD(T)), on ωB97X-D3(BJ) structures, with a shared spin–orbit shift and, unless the value is vertical, zero-point energy. A member may never have been made. Each ion has the lowest form that any start reached. Other isomers weren't searched for, and may lie lower. Thresholds of attachment aren't checked against measurements."], "members": [{"member": "e⁻ + ZrBr → Zr⁻ + Br", "note": "The spin–orbit shift, which is only rough for a transition metal's ions, is 0.15 eV for this value. The doublet of ZrBr lies too close to its quartet to be sure of its spin. Its own record has more doubts.", "ωB97M-V": 3.61, "PBE0-D3(BJ)": 3.77, "r²SCAN-D4": 3.79, "B2GP-PLYP-D3(BJ)": 3.83, "CCSD(T)": 3.51}, {"member": "e⁻ + ZrBr2 → ZrBr⁻ + Br", "note": "In the reference determinant of B2GP-PLYP-D3(BJ), ZrBr⁻ is a mixture of spins (⟨S²⟩ is 2.22, against 2.00 for a pure triplet), which makes B2GP-PLYP-D3(BJ) less sure.", "ωB97M-V": 3.43, "PBE0-D3(BJ)": 3.63, "r²SCAN-D4": 3.71, "B2GP-PLYP-D3(BJ)": 3.68, "CCSD(T)": 3.43}, {"member": "e⁻ + ZrBr3 → ZrBr2⁻ + Br", "note": "The methods disagree on the spin of ZrBr2⁻: the quartet is lower in PBE0-D3(BJ) and r²SCAN-D4, by up to 0.22 eV. The relaxed ZrBr2⁻ is taken as the doublet in every method.", "ωB97M-V": 2.84, "PBE0-D3(BJ)": 3.2, "r²SCAN-D4": 3.43, "B2GP-PLYP-D3(BJ)": 3.11, "CCSD(T)": 2.92}, {"member": "e⁻ + ZrBr4 → ZrBr3⁻ + Br", "note": "The singlet of ZrBr3⁻ lies too close to its triplet to be sure of its spin.", "ωB97M-V": 2.51, "PBE0-D3(BJ)": 2.68, "r²SCAN-D4": 2.8, "B2GP-PLYP-D3(BJ)": 2.92, "CCSD(T)": 2.71}], "agreement": {"margin": 0.05, "all methods": {"on_each_member's_sign": {"agree": 4, "disagree": 0}, "on_each_pair's_order": {"agree": 6, "disagree": 0}}, "PBE0-D3(BJ) against ωB97M-V": {"on_each_member's_sign": {"agree": 4, "disagree": 0}, "on_each_pair's_order": {"agree": 6, "disagree": 0}, "mean_difference": 0.223, "mean_absolute_difference_as_percent_of_the_mean_size": 7.2, "mean_absolute_difference_in_changes_between_members_as_percent_of_their_mean_size": 16.2}, "r²SCAN-D4 against ωB97M-V": {"on_each_member's_sign": {"agree": 4, "disagree": 0}, "on_each_pair's_order": {"agree": 6, "disagree": 0}, "mean_difference": 0.335, "mean_absolute_difference_as_percent_of_the_mean_size": 10.8, "mean_absolute_difference_in_changes_between_members_as_percent_of_their_mean_size": 31.9}, "B2GP-PLYP-D3(BJ) against ωB97M-V": {"on_each_member's_sign": {"agree": 4, "disagree": 0}, "on_each_pair's_order": {"agree": 6, "disagree": 0}, "mean_difference": 0.288, "mean_absolute_difference_as_percent_of_the_mean_size": 9.3, "mean_absolute_difference_in_changes_between_members_as_percent_of_their_mean_size": 15.2}, "CCSD(T) against ωB97M-V": {"on_each_member's_sign": {"agree": 4, "disagree": 0}, "on_each_pair's_order": {"agree": 6, "disagree": 0}, "mean_difference": 0.045, "mean_absolute_difference_as_percent_of_the_mean_size": 3.1, "mean_absolute_difference_in_changes_between_members_as_percent_of_their_mean_size": 25.2}}}]}